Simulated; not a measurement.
{"formula": "Sr2Pt4Al3", "space_group": "Cmce", "property": "relaxed structure and formation energy", "method": {"name": "r²SCAN", "program": "our DFT code", "known_error": "On alloys and other crystals with few anions or none in our tests, it missed measured formation enthalpies by 0.05 eV per atom and volumes by 1.5% on average. Its competing phases and elements may have used any of our builds. Put on one zero, their energies agreed within 0.13 meV per atom in nine of ten, but about one magnetic run in fifty ended in another state."}, "notes": ["A learned potential took the relaxation's first steps, and DFT finished it. No distortion of lower symmetry was looked for, except any that an order of spins or orbitals brings, so the crystal may be unstable against one.", "The values with spin–orbit coupling rest on a further run, with no atom moved. All the others leave it out. In our tests on six compounds, our DFT code and VASP differed by 0.01 eV per atom on average in the coupling's effect on the formation energy.", "The hull is built from a list of measured and predicted phases of these elements, in the same method. Most of those were relaxed by a learned potential and then loosely by DFT, which in a few left the potential's cell as it was.", "In our tests the cohesive energies of 22 transition metals missed by 0.4 eV per atom on average, and a compound carries its elements' errors in proportion.", "The states at the Fermi level are averaged over about 0.1 eV.", "A label such as Pt1 counts that element's sites, in the structure's order.", "The formation energy is relative to fcc Sr (ferromagnetic in r²SCAN, unlike the real metal; the moments lower that metal by about 8 meV per Sr atom), fcc Pt and fcc Al.", "Our list of phases has no other structure of this formula, so none was compared."], "values": {"formation_energy_eV_per_atom": -0.997, "energy_above_hull_meV_per_atom": 71, "cohesive_energy_eV_per_atom": 5.12, "band_gap_eV": 0.0, "states_at_fermi_level_per_eV_per_atom": 0.37, "unenhanced_sommerfeld_coefficient_mJ_per_K2_per_mol_of_atoms": 0.88, "density_g_per_cm3": 10.06, "volume_Å3_per_atom": 19.02, "magnetic_order": "none", "formation_energy_with_spin_orbit_eV_per_atom": -0.965, "band_gap_with_spin_orbit_eV": 0.0, "states_at_fermi_level_with_spin_orbit_per_eV_per_atom": 0.4, "dimensions_of_bonding": 3, "is_polar": false, "nearest_neighbours_Å": {"Pt–Al": 2.56, "Sr–Pt": 3.02}, "neighbours": {"Sr": "8 Pt at 3.02 to 3.39 Å, 7 Al at 3.24 to 3.53 Å and 3 Sr (1 at 3.60 and 2 at 3.73 Å)", "Pt1": "3 Al (1 at 2.56 and 2 at 2.58 Å), 4 Pt (2 at 2.89 and 2 at 3.15 Å) and 4 Sr (2 at 3.02 and 2 at 3.27 Å)", "Pt2": "5 Al (2 at 2.58, 2 at 2.62 and 1 at 2.96 Å), 2 Pt at 3.15 Å and 4 Sr (1 at 3.17, 2 at 3.21 and 1 at 3.39 Å)", "Al1": "6 Pt (4 at 2.58 and 2 at 2.96 Å) and 6 Sr (4 at 3.40 and 2 at 3.48 Å) [icosahedron]", "Al2": "5 Pt (1 at 2.56, 2 at 2.58 and 2 at 2.62 Å), 2 Al at 2.89 Å and 4 Sr (2 at 3.24 and 2 at 3.53 Å)"}, "lowest_mixture_of_other_formulas": [{"formula": "SrPt3Al2", "space_group": "P6/mmm", "share_of_atoms": 0.444, "formation_energy_eV_per_atom": -1.106}, {"formula": "SrPt2Al2", "space_group": "I4/mmm", "share_of_atoms": 0.37, "formation_energy_eV_per_atom": -1.071, "structure_is_from": "OQMD"}, {"formula": "Sr2Pt2Al", "space_group": "C2/c", "share_of_atoms": 0.185, "formation_energy_eV_per_atom": -0.971, "structure_is_by_analogy": true}], "energy_above_that_mixture_meV_per_atom": 71}, "structure": {"cell": {"a": 5.777, "b": 15.777, "c": 7.511}, "sites": [["Sr", "8f", 0, 0.105, 0.407], ["Pt", "8e", 0.25, 0.4348, 0.25], ["Pt", "8f", 0, 0.187, 0.0218], ["Al", "4a", 0, 0, 0], ["Al", "8e", 0.25, 0.2729, 0.25]], "relaxed_in": "r²SCAN", "before_relaxation": {"source": "a calculated one from the Alexandria database", "space_group": "Cmce", "cell": {"a": 5.819, "b": 15.791, "c": 7.592}, "sites": [["Sr", "8f", 0, 0.1055, 0.407], ["Pt", "8e", 0.25, 0.4357, 0.25], ["Pt", "8f", 0, 0.1874, 0.0232], ["Al", "4a", 0, 0, 0], ["Al", "8e", 0.25, 0.2734, 0.25]]}}, "notes_on_the_results": {"notes": ["No lower state came from starting with parallel spins."]}, "run_times": {"relaxation_and_ground_state": ["The learned potential PET-MAD, first guess at the structure, which DFT may not use (18 atoms): 18 s on 4 vCPUs (AMD EPYC).", "Our DFT code, r²SCAN single point, 2 runs (18 atoms): 24 s (96 k-points, light settings) and 36 s (36 k-points, spin-polarised) on 4 vCPUs (Intel Xeon).", "Our DFT code, r²SCAN single point, 3 runs (18 atoms): from 13 s (96 k-points, spin-polarised, light settings) to 25 s (320 k-points) on 16 vCPUs (Intel Xeon), summing to 59 s.", "Our DFT code, r²SCAN relaxation (18 atoms, 120 k-points, 5 steps): 18 s on 16 vCPUs (Intel Xeon).", "Our DFT code, r²SCAN single point with band energies (18 atoms, 144 k-points, bands at 134 k-points): 12 s on 16 vCPUs (AMD EPYC).", "Our DFT code, r²SCAN single point with density of states (18 atoms, 72 k-points, 576-point k-mesh for the density of states): 18 s on 16 vCPUs (Intel Xeon).", "Our DFT code, r²SCAN+SOC single point with density of states (18 atoms, 72 k-points, 576-point k-mesh for the density of states): 33 s on 16 vCPUs (AMD EPYC).", "Together these used 43 vCPU-minutes."]}}